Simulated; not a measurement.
{"series": "Sc(Me-amd)Cp2* → Sc(Me-amd)(Cp)* + (Cp)* (Me-amd is N,N'-dimethylacetamidinate, C4H9N2) (Cp is cyclopentadienyl, C5H5), on the clean faces of conductors", "what_changes": "the face", "about": "These values are gathered from the members' own records, and the series may have further members that aren't given here. A pair of members is compared in the methods that have both. The methods disagree on it if two put it in opposite orders, each by more than any stated margin, and it's otherwise too close to tell if one is within that margin. Signs are counted likewise. A percentage is null where the mean size is within the margin. Agreement between methods doesn't show that they're right.", "quantities": [{"quantity": "the reaction's energy, in eV", "methods_and_checks": ["Plane-wave PAW DFT. rev-vdW-DF2 made the structures and vibrations, from starts that learned potentials proposed, and r²SCAN+rVV10, optB88-vdW and RPBE are single points on those structures. optB88-vdW is close kin to rev-vdW-DF2, so their agreement shows little, and RPBE has no dispersion, so it binds large fragments too weakly. A star marks what is adsorbed. Each fragment is alone in its cell on a clean face, where a film that grows is crowded and rough. Energies are electronic, with no zero-point energy unless they say so. Against 9 binding energies of H, O and small molecules on Ru, Rh and Ir, derived from measurements, the mean absolute error was 0.33 eV (29% of the mean size) in rev-vdW-DF2, 0.49 (43%) in r²SCAN+rVV10, 0.33 (29%) in optB88-vdW and 0.29 (25%) in RPBE. In rev-vdW-DF2, all of them were too strong. RPBE's error is mostly that of NH₃ and two alkanes, which it binds too weakly or not at all. In rev-vdW-DF2, 7 differences between them of over 0.2 eV (0.61 on average) were 25% off, and 100% had the right sign. So rev-vdW-DF2 missed our pass mark (0.2 eV and 25%, with differences under 50% off and 85% right in sign). Trends between faces are barely tested. No measured case had a halogen, a precursor or a large ligand, or was on Mo or a compound. In all 26 whole reactions that were checked against tabulated enthalpies (of metal halides, carbonyls and RuO₄), all four methods put the way from the gaseous precursor to the film too far uphill, by a mean 1.6 to 1.9 eV a molecule (47% to 57% of the mean size). Their spread doesn't show this error, and how it's shared among the steps is unknown."], "members": [{"member": "Al₃Sc(111)", "note": "Sc(Me-amd)Cp2* is taken as it lands from the gas, with no full bond from its Sc to the slab. A form with one may be much lower, and may be the one in which it lands on another face.", "rev-vdW-DF2": -1.14, "r²SCAN+rVV10": -1.12, "optB88-vdW": -1.11, "RPBE": -0.52}, {"member": "ScSi(010)", "note": "Sc(Me-amd)Cp2* has a ring that lies on the slab, and holds its Sc by only one carbon, so it's well on the way to splitting.", "rev-vdW-DF2": -0.71, "r²SCAN+rVV10": -0.68, "optB88-vdW": -0.67, "RPBE": -1.14}], "agreement": {"margin": 0.05, "all methods but RPBE": {"on_each_member's_sign": {"agree": 2, "disagree": 0}, "on_each_pair's_order": {"agree": 1, "disagree": 0}}, "all methods": {"on_each_member's_sign": {"agree": 2, "disagree": 0}, "on_each_pair's_order": {"agree": 0, "disagree": 1}}, "r²SCAN+rVV10 against rev-vdW-DF2": {"on_each_member's_sign": {"agree": 2, "disagree": 0}, "on_each_pair's_order": {"agree": 1, "disagree": 0}, "mean_difference": 0.025, "mean_absolute_difference_as_percent_of_the_mean_size": 2.7, "mean_absolute_difference_in_changes_between_members_as_percent_of_their_mean_size": 2.3}, "optB88-vdW against rev-vdW-DF2": {"on_each_member's_sign": {"agree": 2, "disagree": 0}, "on_each_pair's_order": {"agree": 1, "disagree": 0}, "mean_difference": 0.035, "mean_absolute_difference_as_percent_of_the_mean_size": 3.8, "mean_absolute_difference_in_changes_between_members_as_percent_of_their_mean_size": 2.3}, "RPBE against rev-vdW-DF2": {"on_each_member's_sign": {"agree": 2, "disagree": 0}, "on_each_pair's_order": {"agree": 0, "disagree": 1}, "mean_difference": 0.095, "mean_absolute_difference_as_percent_of_the_mean_size": 56.8, "mean_absolute_difference_in_changes_between_members_as_percent_of_their_mean_size": 244.2}}}, {"quantity": "the barrier, as the rise from the reactants to the highest of them, the top and the products, in eV", "methods_and_checks": ["Plane-wave PAW DFT. rev-vdW-DF2 made the structures and vibrations, from starts that learned potentials proposed, and r²SCAN+rVV10, optB88-vdW and RPBE are single points on those structures. optB88-vdW is close kin to rev-vdW-DF2, so their agreement shows little, and RPBE has no dispersion, so it binds large fragments too weakly. A star marks what is adsorbed. Each fragment is alone in its cell on a clean face, where a film that grows is crowded and rough. Energies are electronic, with no zero-point energy unless they say so. Against 15 barriers of small molecules on Ru, Rh, Ir and NiAl, derived from measurements (three are those of functionals that match molecular beams, one of them RPBE), the mean absolute error was 0.41 eV (46% of the mean size) in rev-vdW-DF2, 0.50 (55%) in r²SCAN+rVV10, 0.35 (39%) in optB88-vdW and 0.16 (18%) in RPBE. On average rev-vdW-DF2 put the 7 from the gas 0.56 eV (77%) too low, the 5 splittings on the surface 0.29 eV (31%) too low and the 3 recombinations 0.28 eV (22%) too high. In rev-vdW-DF2, 29 differences between them of over 0.2 eV (0.87 on average) were 58% off, and 86% had the right sign. So rev-vdW-DF2 missed our pass mark (0.2 eV and 25%, with differences under 50% off and 85% right in sign). RPBE met it. Trends between faces are barely tested. No measured case had a halogen, a precursor or a large ligand, or was on Mo or a silicide. In all 26 whole reactions that were checked against tabulated enthalpies (of metal halides, carbonyls and RuO₄), all four methods put the way from the gaseous precursor to the film too far uphill, by a mean 1.6 to 1.9 eV a molecule (47% to 57% of the mean size). Their spread doesn't show this error, and how it's shared among the steps is unknown."], "members": [{"member": "Al₃Sc(111)", "note": "On the lowest proposed path DFT found no saddle, and its start relaxed straight to the products. Sc(Me-amd)Cp2* is taken as it lands from the gas, with no full bond from its Sc to the slab. A form with one may be much lower, and may be the one in which it lands on another face.", "rev-vdW-DF2": 0.07, "r²SCAN+rVV10": 0.14, "optB88-vdW": 0.11, "RPBE": 1.15}, {"member": "ScSi(010)", "note": "Sc(Me-amd)Cp2* has a ring that lies on the slab, and holds its Sc by only one carbon, so it's well on the way to splitting.", "rev-vdW-DF2": 0.1, "r²SCAN+rVV10": 0.09, "optB88-vdW": 0.07, "RPBE": 0.0}], "agreement": {"margin": 0.05, "all methods but RPBE": {"on_each_member's_sign": {"agree": 2, "disagree": 0}, "on_each_pair's_order": {"agree": 0, "disagree": 0, "too_close_to_tell": 1}}, "all methods": {"on_each_member's_sign": {"agree": 1, "disagree": 0, "too_close_to_tell": 1}, "on_each_pair's_order": {"agree": 0, "disagree": 0, "too_close_to_tell": 1}}, "r²SCAN+rVV10 against rev-vdW-DF2": {"on_each_member's_sign": {"agree": 2, "disagree": 0}, "on_each_pair's_order": {"agree": 0, "disagree": 0, "too_close_to_tell": 1}, "mean_difference": 0.03, "mean_absolute_difference_as_percent_of_the_mean_size": 47.1, "mean_absolute_difference_in_changes_between_members_as_percent_of_their_mean_size": null}, "optB88-vdW against rev-vdW-DF2": {"on_each_member's_sign": {"agree": 2, "disagree": 0}, "on_each_pair's_order": {"agree": 0, "disagree": 0, "too_close_to_tell": 1}, "mean_difference": 0.005, "mean_absolute_difference_as_percent_of_the_mean_size": 41.2, "mean_absolute_difference_in_changes_between_members_as_percent_of_their_mean_size": null}, "RPBE against rev-vdW-DF2": {"on_each_member's_sign": {"agree": 1, "disagree": 0, "too_close_to_tell": 1}, "on_each_pair's_order": {"agree": 0, "disagree": 0, "too_close_to_tell": 1}, "mean_difference": 0.49, "mean_absolute_difference_as_percent_of_the_mean_size": 694.1, "mean_absolute_difference_in_changes_between_members_as_percent_of_their_mean_size": null}}}]}